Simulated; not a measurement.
{"formula": "MgInGaTe4", "space_group": "I-4", "property": "surface energy and band edges", "of": {"face": "(1 0 1)", "terminations": ["half a plane of Te, with Mg at 0.86 Å beneath it as cut", "half a plane of Te, with Te at 1.18 Å and Ga at 1.90 Å beneath it as cut"]}, "method": {"name": "r²SCAN+rVV10 on a slab", "program": "dft"}, "notes": ["The cut leaves half of one plane on each side, and a face that ends in a whole plane can have very different values.", "The cut breaks 3.5 Mg–Te (2.81 Å), 1.2 Ga–Te (2.63 Å) and 1.2 In–Te (2.81 Å) bonds per nm², for the two new faces together.", "The slab's two sides differ, so its energy and stress are their means, and any pair of numbers is in the order of the terminations.", "The slab is bare and stoichiometric. A learned potential (PET-OMat) chose its cut.", "The values leave out spin–orbit coupling.", "The remaining notes are on the crystal's structure and ground state.", "The gap in r²SCAN+rVV10 is typically 20 to 30% too narrow, by our tests.", "With spin–orbit coupling a gap in r²SCAN+rVV10 is usually too narrow, so it needn't be nearer the real one than the gap without."], "caution": "Some of these results are doubtful; see the notes after them.", "values": {"mean_surface_energy_J_per_m2": null, "ionisation_energy_eV": null, "electron_affinity_eV": null}, "structure": {"cell": {"a": 6.189, "c": 12.177}, "sites": [["Mg", "2a", 0, 0, 0], ["In", "2c", 0, 0.5, 0.25], ["Ga", "2b", 0, 0, 0.5], ["Te", "8g", 0.2128, 0.2621, 0.6313]], "relaxed_in": "r²SCAN+rVV10", "starting_structure": "a calculated one, made by putting other elements into a structure from the Materials Project or the Crystallography Open Database and relaxing it with the learned potential PET-OMat", "slab": {"atoms": 56, "thickness_A": 22.1, "surface_cell": {"a": 6.19, "b": 13.66, "gamma": 90.0}}}, "ground_state": {"method": "r²SCAN+rVV10", "program": "dft", "energy_above_hull_meV_per_atom": 0, "magnetic_order": "none"}, "notes_on_the_results": {"notes": ["As cut, the slab has an electric field inside, from a polar cut or from charge that passes between its sides, and it wasn't relaxed. Another termination of this face needn't have one. Such a field tilts a slab's levels, and makes its energy depend on its thickness. So its figures are unreliable, and none is given as a value."], "on_the_method": {"known_error": "None applies, since it gives no value."}}, "run_times": {"this_property": ["The learned potential PET-OMat, first guess at the structure, which DFT may not use (7 atoms): 11 s on 4 vCPUs (AMD EPYC).", "The learned potential PET-OMat, screening and relaxations of candidate slabs, 4 runs (at most 128 atoms): from 77 s (1 face) to 5.6 min (14 faces) on 16 vCPUs (AMD EPYC), summing to 10 min.", "r²SCAN+rVV10 single point, 27 runs: from 15 s (42 atoms, 4 k-points, cell with vacuum) to 3.5 min (42 atoms, 64 k-points, cell with vacuum) on 16 vCPUs (AMD EPYC), summing to 30 min.", "r²SCAN+rVV10 single point, 7 runs: from 7 s (7 atoms, 4×4×4 k-mesh) to 32 s (14 atoms, 40 k-points) on 4 vCPUs, summing to 1.8 min.", "r²SCAN+rVV10 relaxation in a fixed cell, 4 runs (cell with vacuum): from 47 s (42 atoms, 4 k-points, 7 steps) to 2.5 min (56 atoms, 9 k-points, 7 steps) on 16 vCPUs (AMD EPYC), summing to 5.7 min.", "r²SCAN+rVV10 single point with band energies, 2 runs (cell with vacuum): 2.0 min (56 atoms, 16 k-points, bands at 20 k-points) and 4.7 min (84 atoms, 6 k-points, bands at 14 k-points) on 16 vCPUs (AMD EPYC).", "r²SCAN+rVV10 single point with band energies, 2 runs (7 atoms, bands at 1 k-point): 10 s (4×4×4 k-mesh) and 11 s (32 k-points) on 4 vCPUs.", "HSE06 single point with band energies (7 atoms, 4×4×4 k-mesh, bands at 2 k-points): 24 s on 16 vCPUs (AMD EPYC).", "HSE06 single point, 2 runs (cell with vacuum): 2.0 min (56 atoms, 2 k-points) and 2.0 min (42 atoms, 4 k-points) on 16 vCPUs (AMD EPYC).", "Together these used 16 vCPU-hours.", "These runs were for 8 cuts of its faces together."]}}